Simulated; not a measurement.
{"material": "P31c Si₃N₄(10-10) on Fm-3m Rh(110)", "what": "A dielectric film's permittivity, and the inverse capacitance of its ideal interface, calculated in r²SCAN+rVV10", "check_against_measurements": "The interface capacitance from this method failed its check against measurements, so it is only an ideal, abrupt interface's and shouldn't be taken for a real device's. On six measured capacitors it did worse than guessing, being about 60 m²/F too low for two of amorphous Al₂O₃, for which sapphire stood in, and from 7 too low to 9 too high for the others. The permittivities were far better than guessing, but also missed the bars that were set beforehand: the static one through a few crystals with soft modes, and the electronic one narrowly.", "cell": {"method": "Both lattices are from r²SCAN+rVV10 in VASP, and the electrode is strained to fit the film. This is the pair's smallest fit, whose faces needn't be those that would grow. The learned potential PET-MAD, with D3's dispersion, relaxed 32 placings and chose the endings and how the two lie. r²SCAN+rVV10 in our DFT code then relaxed the stack to 0.01 eV/Å, within any symmetry that it nearly had, and with the electrode's last 3 Å held where that potential left it. The DFT runs have no spin. It wasn't searched for unstable modes, and nothing tests whether the two would react.", "film": {"bulk_lattice_lengths_A": [7.744, 7.744, 5.614], "atoms": 112, "thickness_between_outer_atoms_A": 25.9, "plane_at_the_interface_before_relaxing": "1 Si"}, "electrode": {"bulk_lattice_lengths_A": [3.795, 3.795, 3.795], "atoms": 32, "thickness_between_outer_atoms_A": 9.6, "plane_at_the_interface_before_relaxing": "4 Rh", "strain_in_the_plane": "+4.6% and +2.0%"}, "shortest_distance_across": "2.05 Å, from the electrode's Rh to the film's N"}, "definitions": "The permittivity is along the film's normal. For a film of thickness t, 1/C per area is t/(ε ε₀) plus this one interface's inverse capacitance, and a capacitor's other interface adds its own. t counts from where the film would begin if all its atoms had the density of its middle, and each Å by which that plane is moved into the film adds 11.29/ε m²/F. A negative value only means that the film acts thinner than t. The added oxide thickness is the same quantity in Å of SiO₂. The electrode's imperfect screening is included. A small part of that, the Fermi level's rise within its bands, was worked out from its levels outside the program. Here t counts from 0.10 Å above the electrode's highest atom. Our DFT code's own output counts t from the input's dielectric_boundary, midway between the two sides, and lacks that small part, so it prints another value.", "with_relaxed_ions": {"method": "r²SCAN+rVV10, on 5×4 k-points with 0.15 eV of Gaussian smearing. A charged sheet over the film draws in 3×10¹² holes per cm², and the values come from a straight line through the potential's change in the film. The ions relax in its field, at 0 K, with the film free along its normal and in shear but clamped in its plane. Constant forces cancel those that the first relaxation left. Electrons were tried first, with frozen ions, and gave no value.", "program": "Our DFT code (PAW, 500 eV)", "known_error": "The permittivity was a median of 4% from measurements at room temperature, on 39 crystals, but four of the five measured above 30 came out 18 to 110% too high. The inverse capacitance failed its check, and in trials on about 40 stacks a thicker film, a tighter relaxation or an electrode's finer k-mesh moved it by up to 0.8 m²/F, but for one that then fell into another structure.", "errors_from_the_lines_bend_and_any_leak_alone": {"permittivity": 0.02, "inverse_capacitance_m2_per_F": 0.04}, "static_permittivity": 7.85, "inverse_interface_capacitance_m2_per_F": -1.8, "added_oxide_thickness_A": -0.6}, "with_frozen_ions": {"method": "r²SCAN+rVV10, on 5×4 k-points with 0.15 eV of Gaussian smearing. A charged sheet over the film draws in 3×10¹² holes per cm², and the values come from a straight line through the potential's change in the film. The ions are frozen. Electrons were tried first, with frozen ions, and gave no value.", "program": "Our DFT code (PAW, 500 eV)", "known_error": "The permittivity was 5% too high on average, against 36 measured crystals. This inverse capacitance wasn't compared with measurements. A k-mesh twice as fine moved it by up to 0.3 m²/F on ten electrodes. VASP repeated it within 0.5 on five of the six stacks that had a value in both codes.", "errors_from_the_lines_bend_and_any_leak_alone": {"permittivity": 0.01, "inverse_capacitance_m2_per_F": 0.1}, "electronic_permittivity": 4.07, "inverse_interface_capacitance_m2_per_F": -3.0, "added_oxide_thickness_A": -1.0}, "bulk_crystal": {"method": "The dielectric response of the film's bulk crystal in r²SCAN+rVV10, along the film's normal, at 0 K and in a fixed cell", "program": "our DFT code", "known_error": "Against measurements, the electronic value was 5% too high on average (41 crystals). The static one was a median of 5% off (43), but up to 60% too high where a mode is soft, and over three times too high in rutile.", "pressure_at_this_lattice_GPa": 0.0, "static_permittivity": 7.84, "electronic_permittivity": 4.07}, "structure": {"about": "As relaxed above. The first 112 atoms are the film's.", "cell_in_the_plane_A": [[5.614, 0.0], [0.0, 7.744]], "symbols": "Si Si N N N N N Si Si Si Si N N N N N N Si Si Si Si N N N N N Si Si Si Si N N N N N Si Si Si Si N N N N N N Si Si Si Si N N N N N Si Si Si Si N N N N N Si Si Si Si N N N N N N Si Si Si Si N N N N N Si Si Si Si N N N N N Si Si Si Si N N N N N N Si Si Si Si N N N N N Si Si Rh Rh Rh Rh Rh Rh Rh Rh Rh Rh Rh Rh Rh Rh Rh Rh Rh Rh Rh Rh Rh Rh Rh Rh Rh Rh Rh Rh Rh Rh Rh Rh", "positions_A": "5.53 4.69 41.86; 2.61 6.26 41.23; 1.55 4.99 41.72; 4.24 5.56 41.39; 2.16 7.76 41.60; 0.04 3.08 41.36; 2.91 2.50 41.02; 1.64 3.50 40.75; 4.41 2.62 40.25; 4.37 5.50 39.57; 2.62 0.90 40.28; 4.30 1.04 39.58; 2.85 6.22 39.42; 1.54 3.91 39.07; 4.41 3.88 39.06; 0.13 6.35 39.08; 1.42 1.16 38.97; 5.54 0.29 38.67; 1.56 5.54 38.55; 1.56 2.59 37.99; 4.39 3.57 37.38; 0.17 2.68 36.96; 2.96 2.67 36.98; 5.26 0.06 36.95; 1.50 5.64 36.83; 4.28 5.09 36.53; 5.56 6.24 36.27; 5.55 1.37 35.85; 2.75 5.26 35.69; 2.74 2.33 35.30; 1.47 1.19 35.02; 4.27 1.70 34.73; 2.44 3.91 34.66; 0.15 6.59 34.58; 2.97 6.53 34.53; 1.58 7.46 34.12; 4.39 6.46 33.55; 4.39 1.66 33.00; 2.75 4.13 32.97; 4.28 4.93 32.73; 2.97 2.49 32.44; 1.59 7.77 32.42; 4.40 7.77 32.42; 0.16 2.48 32.40; 1.47 4.93 32.12; 5.56 4.12 31.87; 1.58 1.66 31.84; 1.59 6.46 31.30; 4.39 7.46 30.72; 0.16 6.53 30.30; 2.97 6.56 30.28; 5.24 3.90 30.18; 1.47 1.72 30.11; 4.28 1.19 29.80; 5.55 2.33 29.53; 5.55 5.25 29.15; 2.75 1.38 28.98; 2.75 6.20 28.60; 1.47 5.06 28.33; 4.28 5.59 28.02; 2.43 7.77 27.95; 0.16 2.69 27.85; 2.97 2.66 27.83; 1.58 3.59 27.41; 4.39 2.59 26.83; 4.39 5.53 26.29; 2.75 0.25 26.26; 4.28 1.06 26.01; 2.97 6.35 25.73; 1.58 3.90 25.71; 4.39 3.90 25.71; 0.16 6.36 25.69; 1.47 1.06 25.40; 5.55 0.25 25.16; 1.58 5.53 25.14; 1.58 2.59 24.59; 4.39 3.59 24.01; 0.15 2.65 23.59; 2.96 2.70 23.57; 5.24 0.03 23.47; 1.48 5.59 23.41; 4.28 5.06 23.09; 5.57 6.20 22.83; 5.54 1.38 22.43; 2.75 5.26 22.28; 2.73 2.35 21.88; 1.45 1.20 21.59; 4.25 1.71 21.32; 2.42 3.93 21.24; 0.18 6.55 21.14; 2.98 6.55 21.13; 1.60 7.45 20.69; 4.41 6.48 20.14; 4.37 1.68 19.59; 2.73 4.17 19.55; 4.26 4.97 19.31; 2.94 2.51 19.05; 1.65 7.76 18.98; 4.46 0.04 19.02; 0.14 2.56 19.07; 1.48 4.97 18.63; -0.07 4.18 18.47; 1.53 1.67 18.53; 1.71 6.48 17.74; 4.48 7.45 17.30; 0.35 6.74 16.71; 3.16 6.48 16.78; 5.12 3.99 16.78; 1.39 1.84 16.81; 4.17 1.39 16.68; 5.50 2.44 16.08; 2.82 2.38 15.95; 2.12 2.40 6.00; 3.52 4.33 7.14; 2.12 2.40 8.52; 0.71 4.34 9.85; 2.12 2.40 11.09; 0.70 4.31 12.48; 2.07 2.42 13.79; 0.64 4.83 15.29; 2.12 6.27 6.00; 3.52 0.46 7.14; 2.12 6.28 8.52; 0.73 0.46 9.82; 2.12 6.26 11.12; 0.73 0.51 12.44; 2.19 6.18 13.73; 0.79 0.30 15.08; 4.93 2.40 6.00; 0.72 4.33 7.14; 4.93 2.40 8.52; 3.53 4.34 9.86; 4.93 2.39 11.11; 3.54 4.32 12.47; 4.90 2.44 13.87; 3.47 4.58 15.55; 4.93 6.27 6.00; 0.72 0.46 7.14; 4.93 6.28 8.52; 3.52 0.46 9.82; 4.93 6.29 11.10; 3.54 0.50 12.43; 4.99 6.31 13.65; 3.47 0.20 15.01"}, "run_times": ["structure search with the learned potential PET-MAD and D3 (144 atoms): 741 s on 16 vCPUs (AMD EPYC).", "r²SCAN+rVV10 relaxation of the stack in our DFT code (144 atoms): 224 s on 32 vCPUs (AMD EPYC).", "r²SCAN+rVV10 gating of the stack with frozen ions in our DFT code, 2 runs (144 atoms): 712 to 886 s each on 16 vCPUs (AMD EPYC).", "r²SCAN+rVV10 gating of the stack with relaxed ions in our DFT code (144 atoms): 1,614 s on 32 vCPUs (AMD EPYC).", "r²SCAN+rVV10 dielectric response of the bulk crystal in our DFT code (28 atoms): 87 s on 16 vCPUs (AMD EPYC)."]}